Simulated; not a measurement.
{"formula": "Mg5Pt3", "space_group": "I4/mcm", "property": "orbital make-up of the electronic states", "method": {"name": "r²SCAN, with Löwdin's projections of the states", "program": "our DFT code", "known_error": "In our tests on 61 crystals, our DFT code and VASP agreed within 0.05 eV on a centre and 1 point on a share nine times in ten, but another choice of orbitals often changes a share by 10 to 60% of itself, and typically moves a centre by 0.1 eV, or by 0.3 for an early metal's d and 0.7 for a metal's p."}, "notes": ["Our DFT code projects the states on free atoms' orbitals, made orthogonal by Löwdin's method, and our own script averages over energy, so counts and shares are approximate.", "A shell's centre is the mean energy of the middle 80% of its filled states, over all its element's atoms, and its marks are the means around their 10% and 90% points. Its count includes its share of the bonds, so a formally empty shell has one too.", "Energies are from the Fermi level, and states are counted down to −12 eV. A shell may have gaps between its marks, so its centre is a mean and needn't be a level. Weight in a distant band can pull a mark far out, and the centre too.", "Densities of states are of both spins, and are converged to about 5%, except beside narrow peaks and in dips. Those at the Fermi level are averaged over about 0.1 eV, so beside a steep edge they take in its tail.", "These states are calculated without spin–orbit coupling, which would split Pt 5d."], "caution": "Some of these results are doubtful; see the notes after them.", "structure": {"cell": {"a": 10.234, "c": 5.314}, "sites": [["Mg", "4b", 0, 0.5, 0.25], ["Mg", "16k", 0.0784, 0.2173, 0], ["Pt", "4a", 0, 0, 0.25], ["Pt", "8h", 0.1615, 0.6615, 0]], "relaxed_in": "r²SCAN", "starting_structure": "a guess, made by putting other elements into another crystal's structure, and relaxing or resizing it with learned potentials"}, "values": {"filled_shells": {"Pt 5d": {"electrons_per_atom": 9.5, "centre_eV": -3.14, "lower_mark_eV": -4.5, "upper_mark_eV": -1.9}}, "states_at_the_fermi_level_per_eV_per_atom": 0.33, "mean_states_per_eV_per_atom_in_ranges_from_the_fermi_level": {"−1.5 to 0 eV": 0.34, "−0.3 to 0 eV": 0.32, "0 to 0.3 eV": 0.36, "0 to 1.5 eV": 0.28}, "shares_at_the_fermi_level_percent": {"Pt 5d": 17, "the rest": 83}, "states_at_the_fermi_level_per_eV_per_atom_of_its_element": {"Pt 5d": 0.15}}, "ground_state": {"method": "r²SCAN", "program": "our DFT code", "energy_above_hull_meV_per_atom": 47, "magnetic_order": "none"}, "notes_on_the_results": {"notes": ["Within 1.5 eV of the Fermi level the density of states, per eV and atom and averaged over about 0.1 eV, is highest (0.52) at −1.20 eV. Within 1.5 eV of the Fermi level it is lowest (0.19) at +1.25 eV.", "The rest of the states lies in shells that aren't named, such as most elements' outer s, or in no orbital, as between the atoms. At the Fermi level it is so large that the named shells are a poor description. Most metals' empty p shells aren't projected on, so their neighbours' counts and shares take in part of that weight.", "The remaining notes are on the crystal's structure and ground state.", "Another structure of this formula, one from Alexandria in space group C2/m, lies 5 meV per atom below the crystal."]}, "run_times": {"this_property": ["Our DFT code, r²SCAN single point with density of states (16 atoms, 8×8×8 k-mesh, 14×14×14 k-mesh for the density of states): 39 s on 16 vCPUs (AMD EPYC)."]}}